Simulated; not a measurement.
{"formula": "Ca2Hf3S8", "space_group": "C2/m", "property": "infrared spectrum", "method": {"name": "r²SCAN, from the harmonic vibrations at Γ and the Born charges", "program": "dft", "known_error": "In our tests of r²SCAN on 200 measured infrared and Raman lines of 41 crystals, half of the frequencies were within 1.6% and nine in ten within 7%, soft ones worst, but no intensity was compared with a measurement."}, "notes": ["By symmetry, the optical modes are 10Ag + 8Bg, seen in Raman spectra alone; and 7Au + 11Bu, seen in infrared spectra alone.", "Only a few kinds of bond are examined in naming a mode's motion, so it may also stretch others.", "The lines are at their harmonic, transverse frequencies. Stability away from Γ wasn't calculated. Intensities are areas, averaged over directions and for a mole of the formula as it's written. A relative one has the largest as 100, and is null where symmetry forbids the line. Brackets give the direction of the field that is absorbed. Only the main shares of the kinetic energy are given.", "The values leave out spin–orbit coupling.", "The remaining notes are on the crystal's structure and ground state.", "The gap in r²SCAN is typically 20 to 30% too narrow, by our tests."], "values": {"infrared_active_lines": 18, "strongest_line_cm-1": 171, "its_intensity_km_per_mol": 2131, "total_intensity_km_per_mol": 7613, "highest_polar_longitudinal_frequency_cm-1": 368, "lines": [{"frequency_cm-1": 62, "symmetry": "Bg", "relative_intensity": null, "raman_active": true, "kinetic_energy": "Hf 91%"}, {"frequency_cm-1": 68, "symmetry": "Bu (⊥ b)", "relative_intensity": 0, "raman_active": false, "kinetic_energy": "Hf 89%"}, {"frequency_cm-1": 80, "symmetry": "Au (∥ b)", "relative_intensity": 3, "raman_active": false, "kinetic_energy": "Hf 73%"}, {"frequency_cm-1": 86, "symmetry": "Bg", "relative_intensity": null, "raman_active": true, "kinetic_energy": "Hf 79%"}, {"frequency_cm-1": 110, "symmetry": "Bu (⊥ b)", "relative_intensity": 23, "raman_active": false, "kinetic_energy": "S 45%, Hf 37%, Ca 18%"}, {"frequency_cm-1": 118, "symmetry": "Ag", "relative_intensity": null, "raman_active": true, "kinetic_energy": "S 85%"}, {"frequency_cm-1": 124, "symmetry": "Au (∥ b)", "relative_intensity": 0, "raman_active": false, "kinetic_energy": "Hf 40%, Ca 36%, S 24%"}, {"frequency_cm-1": 125, "symmetry": "Ag", "relative_intensity": null, "raman_active": true, "kinetic_energy": "Ca 42%, Hf 32%, S 26%"}, {"frequency_cm-1": 126, "symmetry": "Bu (⊥ b)", "relative_intensity": 8, "raman_active": false, "kinetic_energy": "Hf 65%, S 24%"}, {"frequency_cm-1": 141, "symmetry": "Bu (⊥ b)", "relative_intensity": 8, "raman_active": false, "kinetic_energy": "S 54%, Ca 38%"}, {"frequency_cm-1": 155, "symmetry": "Bg", "relative_intensity": null, "raman_active": true, "kinetic_energy": "S 74%, Ca 17%"}, {"frequency_cm-1": 158, "symmetry": "Ag", "relative_intensity": null, "raman_active": true, "kinetic_energy": "Ca 94%"}, {"frequency_cm-1": 169, "symmetry": "Ag", "relative_intensity": null, "raman_active": true, "kinetic_energy": "Hf 49%, Ca 31%, S 20%"}, {"frequency_cm-1": 171, "symmetry": "Au (∥ b)", "relative_intensity": 100, "raman_active": false, "kinetic_energy": "S 82%, Hf 15%", "motion": "stretches Hf–S"}, {"frequency_cm-1": 192, "symmetry": "Bu (⊥ b)", "relative_intensity": 30, "raman_active": false, "kinetic_energy": "S 61%, Ca 31%"}, {"frequency_cm-1": 199, "symmetry": "Bu (⊥ b)", "relative_intensity": 33, "raman_active": false, "kinetic_energy": "S 56%, Hf 25%, Ca 19%", "motion": "stretches Hf–S"}, {"frequency_cm-1": 201, "symmetry": "Bg", "relative_intensity": null, "raman_active": true, "kinetic_energy": "Ca 70%, S 25%"}, {"frequency_cm-1": 207, "symmetry": "Au (∥ b)", "relative_intensity": 9, "raman_active": false, "kinetic_energy": "S 69%, Ca 30%"}, {"frequency_cm-1": 217, "symmetry": "Bu (⊥ b)", "relative_intensity": 43, "raman_active": false, "kinetic_energy": "Ca 57%, S 39%"}, {"frequency_cm-1": 220, "symmetry": "Bg", "relative_intensity": null, "raman_active": true, "kinetic_energy": "S 99%", "motion": "stretches Hf–S"}, {"frequency_cm-1": 234, "symmetry": "Ag", "relative_intensity": null, "raman_active": true, "kinetic_energy": "S 77%, Ca 23%"}, {"frequency_cm-1": 247, "symmetry": "Bg", "relative_intensity": null, "raman_active": true, "kinetic_energy": "S 92%", "motion": "stretches Hf–S"}, {"frequency_cm-1": 249, "symmetry": "Ag", "relative_intensity": null, "raman_active": true, "kinetic_energy": "S 96%", "motion": "stretches Hf–S"}, {"frequency_cm-1": 250, "symmetry": "Au (∥ b)", "relative_intensity": 11, "raman_active": false, "kinetic_energy": "S 97%", "motion": "stretches Hf–S"}, {"frequency_cm-1": 258, "symmetry": "Bg", "relative_intensity": null, "raman_active": true, "kinetic_energy": "S 95%", "motion": "stretches Hf–S"}, {"frequency_cm-1": 259, "symmetry": "Bu (⊥ b)", "relative_intensity": 32, "raman_active": false, "kinetic_energy": "S 87%", "motion": "stretches Hf–S"}, {"frequency_cm-1": 285, "symmetry": "Au (∥ b)", "relative_intensity": 11, "raman_active": false, "kinetic_energy": "S 87%", "motion": "stretches Hf–S"}, {"frequency_cm-1": 287, "symmetry": "Bu (⊥ b)", "relative_intensity": 17, "raman_active": false, "kinetic_energy": "S 85%", "motion": "stretches Hf–S"}, {"frequency_cm-1": 289, "symmetry": "Ag", "relative_intensity": null, "raman_active": true, "kinetic_energy": "S 96%", "motion": "stretches Hf–S"}, {"frequency_cm-1": 311, "symmetry": "Bg", "relative_intensity": null, "raman_active": true, "kinetic_energy": "S 97%", "motion": "stretches Hf–S"}, {"frequency_cm-1": 312, "symmetry": "Ag", "relative_intensity": null, "raman_active": true, "kinetic_energy": "S 96%", "motion": "stretches Hf–S"}, {"frequency_cm-1": 314, "symmetry": "Bu (⊥ b)", "relative_intensity": 8, "raman_active": false, "kinetic_energy": "S 88%", "motion": "stretches Hf–S"}, {"frequency_cm-1": 326, "symmetry": "Bu (⊥ b)", "relative_intensity": 17, "raman_active": false, "kinetic_energy": "S 94%", "motion": "stretches Hf–S"}, {"frequency_cm-1": 327, "symmetry": "Au (∥ b)", "relative_intensity": 4, "raman_active": false, "kinetic_energy": "S 99%", "motion": "stretches Hf–S"}, {"frequency_cm-1": 353, "symmetry": "Ag", "relative_intensity": null, "raman_active": true, "kinetic_energy": "S 99%", "motion": "stretches Hf–S"}, {"frequency_cm-1": 361, "symmetry": "Ag", "relative_intensity": null, "raman_active": true, "kinetic_energy": "S 99%", "motion": "stretches Hf–S"}]}, "structure": {"cell": {"a": 13.799, "b": 7.497, "c": 6.39, "beta": 108.93}, "sites": [["Ca", "4i", 0.2614, 0, 0.8394], ["Hf", "2a", 0, 0, 0], ["Hf", "4h", 0, 0.2636, 0.5], ["S", "4i", 0.1072, 0, 0.4069], ["S", "4i", 0.3875, 0, 0.5629], ["S", "8j", 0.1108, 0.2336, 0.9029]], "relaxed_in": "r²SCAN", "starting_structure": "a calculated one from the Alexandria database"}, "ground_state": {"method": "r²SCAN", "program": "dft", "energy_above_hull_meV_per_atom": 21, "magnetic_order": "none"}, "notes_on_the_results": {"notes": ["The Born charges, as means over directions and each element's atoms, are 2.71 for Ca, 4.85 for Hf and −2.50 for S. A line's dipole needn't follow from the mean Born charges, since their principal values run from 2.17 to 3.76 for Ca, from 2.49 to 7.82 for Hf and from −3.89 to −0.96 for S."]}, "run_times": {"this_property": ["r²SCAN DFPT Γ-point phonons, permittivity and Born charges with their ground state (13 atoms, 48 k-points, further k-points of its own for the field's response): 81 s on 16 vCPUs (AMD EPYC)."]}}